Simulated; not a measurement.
{"formula": "Sb4Se3S3", "space_group": "Pmc2_1", "property": "self-trapping of a carrier as a small polaron", "of": {"carrier": "electron"}, "method": {"name": "r²SCAN+rVV10 supercell at one k-point, searched from several distortions in PBEsol, with the carrier's self-interaction avoided by taking its energy from an orbital of the distorted, neutral cell and its forces from a run with a twentieth of it", "program": "VASP 6.6.1, with our DFT code for the permittivities", "known_error": "In 34 cases in oxides and halides, of which only three were free holes, it agreed with measurement on whether a carrier traps itself."}, "notes": ["A starting distortion around a single atom was calculated for Sb, and for no other element. A lower state may have been missed, since the starting structures covered three of the four sites of Sb.", "Only a few of the crystal's bonds and sites were distorted, so a trap elsewhere isn't ruled out.", "The values leave out spin–orbit coupling.", "The remaining notes are on the crystal's structure and ground state.", "Without spin–orbit coupling, a narrow gap in r²SCAN+rVV10 of a compound of Sb, Te, Hg or Tl can be too wide as well as too narrow."], "structure": {"cell": {"a": 3.913, "b": 11.407, "c": 11.611}, "sites": [["Sb", "2a", 0, 0.0885, 0], ["Sb", "2a", 0, 0.2937, 0.3222], ["Sb", "2b", 0.5, 0.2098, 0.6225], ["Sb", "2b", 0.5, 0.4212, 0.9395], ["Se", "2a", 0, 0.049, 0.6869], ["Se", "2a", 0, 0.3815, 0.5285], ["Se", "2b", 0.5, 0.1233, 0.4152], ["S", "2a", 0, 0.3099, 0.8472], ["S", "2b", 0.5, 0.1968, 0.0932], ["S", "2b", 0.5, 0.4454, 0.2651]], "relaxed_in": "r²SCAN+rVV10", "starting_structure": "a calculated one from the Materials Project"}, "values": {"trapping_energy_eV": 0.0}, "ground_state": {"method": "r²SCAN+rVV10", "program": "our DFT code", "energy_above_hull_meV_per_atom": 7, "magnetic_order": "none"}, "notes_on_the_results": {"notes": ["The supercell has 60 atoms, and its images lie 11.4 Å apart. In that cell, at one mean-value k-point, away from Γ, VASP relaxed five starting distortions with PBEsol, in which none bound the electron, and then the likeliest of them with r²SCAN+rVV10. In r²SCAN+rVV10, at that k-point, the undistorted cell's lowest empty orbital is 63% on Sb, 20% on Se and 16% on S, counting only what lies within spheres about the atoms, which would miss much of it if it is s-like.", "No self-trapped electron was found. From the likeliest starting structure it spread too far to count as localised in both functionals, even when the forces that it exerts on the atoms were artificially increased. So the trapping energy is given as 0. A large polaron, wider than the cell, isn't ruled out."]}, "run_times": {"this_property": ["Our DFT code, r²SCAN single point, 2 runs (20 atoms): 11 s (20 k-points) and 1.7 min (90 k-points) on 4 vCPUs.", "Our DFT code, r²SCAN single point with band energies, 2 runs (20 atoms, 20 k-points): 28 s (bands at 51 k-points) and 37 s (bands at 60 k-points) on 16 vCPUs.", "Our DFT code, r²SCAN single point with band energies (20 atoms, 20 k-points, bands at 13 k-points): 23 s on 4 vCPUs (AMD EPYC 9R45).", "Our DFT code, r²SCAN DFPT Γ-point phonons, permittivity and Born charges with their ground state (20 atoms, 40 k-points, 160-point k-mesh for the density and further k-points of its own for the field's response): 13 s on one H100 GPU.", "Our DFT code, r²SCAN DFPT Γ-point phonons with their ground state (20 atoms, 162 k-points): 4.8 min on 16 vCPUs (AMD EPYC)."]}}